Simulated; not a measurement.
{"formula": "NbRu2Ir", "space_group": "P4/mmm", "property": "surface energy and work function", "of": {"face": "(1 0 0)", "terminations": ["NbRu, with RuIr at 1.94 Å beneath it as cut", "RuIr, with NbRu at 1.94 Å beneath it as cut"]}, "method": {"name": "r²SCAN on a slab", "program": "dft", "known_error": "In our r²SCAN tests, work functions were 0.2 eV too low on average and up to 0.7 (37 faces of 16 crystals), and five elements' mean surface energies within 21% of measurement; compounds' are untested."}, "notes": ["The surface stress is rough: in our test on one face of a metal, it went from 0.8 to 1.9 N/m with the mesh and the thickness.", "The cut breaks 13.3 Nb–Ir (2.74 Å), 13.3 Nb–Ru (2.74 Å), 13.3 Ru–Ir (2.74 Å) and 13.3 Ru–Ru (2.74 Å) bonds per nm², for the two new faces together.", "The slab's two sides differ, so its energy and stress are their means, and any pair of numbers is in the order of the terminations.", "The slab is bare and stoichiometric. A learned potential (PET-OMat) chose its cut and starting positions, from which r²SCAN relaxed it, with its middle held. A reconstruction may have been missed, and no other thickness was tried.", "The values leave out spin–orbit coupling."], "structure": {"cell": {"a": 3.881, "c": 3.878}, "sites": [["Nb", "1a", 0, 0, 0], ["Ru", "2e", 0, 0.5, 0.5], ["Ir", "1c", 0.5, 0.5, 0]], "relaxed_in": "r²SCAN", "starting_structure": "a calculated one from the Open Quantum Materials Database", "slab": {"atoms": 16, "thickness_A": 15.5, "surface_cell": {"a": 3.88, "b": 3.88, "gamma": 90.0}}}, "values": {"mean_surface_energy_J_per_m2": 3.15, "work_function_eV": [4.83, 4.67], "mean_tensile_surface_stress_averaged_over_directions_N_per_m": 3.4, "outer_atoms_move_out_from_slab_middle_A": [{"Nb": -0.12, "Ru": -0.01}, {"Ru": -0.08, "Ir": -0.1}]}, "ground_state": {"method": "r²SCAN", "program": "dft", "energy_above_hull_meV_per_atom": 7, "magnetic_order": "none"}, "run_times": {"this_property": ["The learned potential PET-OMat, first guess at the structure, which DFT may not use (4 atoms): 21 s on 4 vCPUs (Intel Xeon).", "The learned potential PET-OMat, screening and relaxations of candidate slabs, 3 runs (at most 112 atoms): from 22 s (1 face) to 83 s (13 faces) on 16 vCPUs, summing to 2.1 min.", "r²SCAN relaxation in a fixed cell, 3 runs (cell with vacuum): from 8 s (16 atoms, 100 k-points, 4 steps) to 39 s (28 atoms, 49 k-points, 5 steps) on 16 vCPUs, summing to 63 s.", "r²SCAN single point, 2 runs (cell with vacuum): 21 s (28 atoms, 100 k-points) and 53 s (16 atoms, 196 k-points) on 16 vCPUs.", "r²SCAN single point, 4 runs: from 29 s (4 atoms, 3,332 k-points) to 2.1 min (16 atoms, 196 k-points, cell with vacuum) on 4 vCPUs (Intel Xeon), summing to 5.0 min.", "Together these used 92 vCPU-minutes.", "These runs were for 3 cuts of its faces together."]}}